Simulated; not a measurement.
{"formula": "Hf3TiFe4", "space_group": "P4/mmm", "property": "optical response and colour of a metal", "method": {"name": "r²SCAN", "program": "dft", "known_error": "In our tests on 21 metals, its reflectance near 633 nm missed the measured one by 4 percentage points in the median, but by 19 to 28 in copper, TiN and AuAl₂, and in an earlier test by 38 in VN."}, "notes": ["The spectrum is that of independent particles, without local fields or spin–orbit coupling. The free electrons' damping isn't calculated, but taken as 0.1 eV. The transitions between bands are smeared by 0.1 eV, and their lifetimes, which would smooth peaks and dips, are left out.", "A reflectance is a flat surface's at normal incidence, and the colour is that of its mirror reflection in daylight. They and ε are means over polarisations. The film is free-standing and has that mean ε, and the sunlight is AM1.5G. The sphere is far smaller than the wavelength, and a value for a range is a mean over photon energy.", "These are the figures of the magnetic order that is given, and can change much with that order. The plasma energy and colour can be far off if the moments are false.", "The lowest plasmon is taken as the first energy at which ε₁ rises through zero with an ε₂ under 2, or under 5 if that zero is sharp. The strongest peak of energy loss can lie far higher. Over 8 eV ε₁ often grazes zero, so the plasmon can be many eV wide, and another zero could have counted. Its energy hasn't been tested against measurement.", "The remaining notes are on the crystal's structure and ground state.", "r²SCAN puts the magnetic metals Cr, Fe and Co too low in energy beside many of their compounds, so one that has been made can seem unstable, most of all where that element is among its competing phases.", "r²SCAN can give a metal moments that are too large, or that the real one lacks, and can choose the wrong order."], "structure": {"cell": {"a": 3.095, "c": 12.302}, "sites": [["Hf", "1a", 0, 0, 0], ["Hf", "2g", 0, 0, 0.2557], ["Ti", "1b", 0, 0, 0.5], ["Fe", "2h", 0.5, 0.5, 0.127], ["Fe", "2h", 0.5, 0.5, 0.3831]], "relaxed_in": "r²SCAN", "starting_structure": "a calculated one from the Alexandria database"}, "values": {"unscreened_plasma_energy_of_free_electrons_eV": 3.1, "least_unscreened_plasma_energy_over_polarisations_eV": 2.64, "polarisation_of_plasmon_and_onset": "across c", "lowest_plasmon_eV": 16.12, "interband_onset_eV": null, "reflectance_percent": {"450 nm": 53, "550 nm": 52, "633 nm": 52, "650 nm": 52}, "permittivity_at_633_nm": {"ε1": 10, "ε2": 23}, "interband_ε2": {"0.5 eV": 56, "0.75 eV": 32, "1 eV": 26, "1.25 eV": 25, "1.5 eV": 22, "2 eV": 23, "3 eV": 26, "5 eV": 12}, "colour_CIELAB": {"L*": 77, "a*": 0, "b*": -2, "C*": 2}, "sunlight_absorbed_by_an_opaque_piece_percent": 46, "daylight_through_a_10_nm_film_percent": 18, "width_of_hyperbolic_range_eV": 0.0, "absorption_of_a_small_sphere_in_water_um2_per_um3": {"400 to 700 nm": 8.8, "700 to 1350 nm": 4.3}, "mean_interband_ε2_from_800_to_2500_nm": 30}, "ground_state": {"method": "r²SCAN", "program": "dft", "energy_above_hull_meV_per_atom": 72, "magnetic_order": "antiferromagnetic"}, "notes_on_the_results": {"notes": ["The free electrons' plasma energy is 3.10 eV (3.3 across c and 2.6 along c). The plasmon is given for light polarised across c, where the crystal conducts best. That polarisation's ε₁ first rises through zero at 0.85 eV, but with an ε₂ of 30 that is too damped to count as a plasmon. The lowest zero that is sharp, or has little loss, is the plasmon at 16.12 eV.", "For light polarised across c, the ε₂ of the transitions between bands is already over 1 at 0.3 eV, the lowest energy that is looked at, so no onset is given. A clear window, in which it stays under 1 just above the plasmon, is looked for only where the plasmon lies under 5 eV.", "At 633 nm, depending on the polarisation, it reflects 51% across c and 54% along c, a contrast of 3 points.", "The absorption of a small sphere of it in water has no strong, clear peak between 0.5 and 5 eV, but rises to 44 μm² per μm³ by 5 eV. The sphere's plasmon needs ε₁ near −3.5 and a small ε₂.", "From 3.64 eV to 4.04 eV, ε₁ is negative for one polarisation and positive for another, and that is the widest of several such stretches. But to count as hyperbolic it has to be larger in size than ε₂ in both, and no such range is 0.05 eV wide. Within that stretch it comes nearest at 3.76 eV, where ε is −3.0 + 17i across c and 0.54 + 16i along c."]}, "run_times": {"this_property": ["r²SCAN single point with independent-particle optics (8 atoms, 768 k-points, 192-point k-mesh for the optics, 155 bands, k·p interpolation between the k-points, spin-polarised): 3.7 min on 4 vCPUs (AMD EPYC)."]}}